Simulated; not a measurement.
{"formula": "Rb2Sc2In2O7", "space_group": "P-31m", "property": "Bader charges", "method": {"name": "r²SCAN, with Bader's analysis of the density", "program": "our DFT code", "known_error": "In our tests on over 100 crystals, our DFT code's and VASP's mean charges of an element differed by 0.01 e in the median, and by about 0.3 e at most, in perchlorates, where our DFT code's match a calculation with all the electrons."}, "notes": ["A Bader charge is not an oxidation state: in a salt it's usually smaller, and in an alloy it also counts how the atoms share the space.", "Our own script averages the atoms' charges, and gives any maximum of the density on a bond between two like atoms of a non-metal or metalloid to those atoms.", "The remaining notes are on the crystal's structure and ground state.", "The gap in r²SCAN is typically 20 to 30% too narrow, by our tests."], "values": {"mean_charges_e": {"Rb": 0.84, "Sc": 2.11, "In": 1.82, "O": -1.36}, "mean_basin_volumes_Å3": {"Rb": 22.7, "Sc": 8.4, "In": 14.1, "O": 15.1}}, "structure": {"cell": {"a": 5.562, "c": 7.334}, "sites": [["Rb", "2c", "1/3", "2/3", 0], ["Sc", "2d", "1/3", "2/3", 0.5], ["In", "2e", 0, 0, 0.2774], ["O", "1a", 0, 0, 0], ["O", "6k", 0.3615, 0, 0.3412]], "relaxed_in": "r²SCAN", "starting_structure": "a calculated one, made by putting other elements into a structure from the Materials Project or the Crystallography Open Database and relaxing it with the learned potential PET-OMat"}, "ground_state": {"method": "r²SCAN", "program": "our DFT code", "energy_above_hull_meV_per_atom": 30, "magnetic_order": "none"}, "run_times": {"this_property": ["Our DFT code, r²SCAN single point with Bader charges (13 atoms, 245 k-points): 20 s on 4 vCPUs (Intel Xeon)."]}}